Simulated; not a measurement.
{"formula": "Ca4MgPd5", "space_group": "P4/mmm", "property": "orbital make-up of the electronic states", "method": {"name": "r²SCAN, with Löwdin's projections of the states", "program": "our DFT code", "known_error": "In our tests on 61 crystals, our DFT code and VASP agreed within 0.05 eV on a centre and 1 point on a share nine times in ten, but another choice of orbitals often changes a share by 10 to 60% of itself, and typically moves a centre by 0.1 eV, or by 0.3 for an early metal's d and 0.7 for a metal's p."}, "notes": ["Our DFT code projects the states on free atoms' orbitals, made orthogonal by Löwdin's method, and our own script averages over energy, so counts and shares are approximate.", "A shell's centre is the mean energy of the middle 80% of its filled states, over all its element's atoms, and its marks are the means around their 10% and 90% points. Its count includes its share of the bonds, so a formally empty shell has one too.", "Energies are from the Fermi level, and states are counted down to −12 eV. A shell may have gaps between its marks, so its centre is a mean and needn't be a level. Weight in a distant band can pull a mark far out, and the centre too.", "Densities of states are of both spins, and are converged to about 5%, except beside narrow peaks and in dips. Those at the Fermi level are averaged over about 0.1 eV, so beside a steep edge they take in its tail.", "The empty d shell of Ca is projected on for the shares, and not for the counts.", "The d shell of Ca is wide enough to take in part of the neighbours' states, so its weight at the Fermi level can be too high."], "caution": "Some of these results are doubtful; see the notes after them.", "structure": {"cell": {"a": 3.421, "c": 17.387}, "sites": [["Ca", "2g", 0, 0, 0.1896], ["Ca", "2g", 0, 0, 0.3964], ["Mg", "1a", 0, 0, 0], ["Pd", "1d", 0.5, 0.5, 0.5], ["Pd", "2h", 0.5, 0.5, 0.0817], ["Pd", "2h", 0.5, 0.5, 0.2926]], "relaxed_in": "r²SCAN", "starting_structure": "a calculated one from the Alexandria database"}, "values": {"filled_shells": {"Pd 4d": {"electrons_per_atom": 9.7, "centre_eV": -2.75, "lower_mark_eV": -3.5, "upper_mark_eV": -2.0}}, "states_at_the_fermi_level_per_eV_per_atom": 0.34, "mean_states_per_eV_per_atom_in_ranges_from_the_fermi_level": {"−1.5 to 0 eV": 0.34, "−0.3 to 0 eV": 0.41, "0 to 0.3 eV": 0.33, "0 to 1.5 eV": 0.42}, "shares_at_the_fermi_level_percent": {"Ca 3d": 31, "Pd 4d": 22, "the rest": 47}, "states_at_the_fermi_level_per_eV_per_atom_of_its_element": {"Ca 3d": 0.27, "Pd 4d": 0.15}}, "ground_state": {"method": "r²SCAN", "program": "our DFT code", "energy_above_hull_meV_per_atom": 36, "magnetic_order": "none"}, "notes_on_the_results": {"notes": ["Within 1.5 eV of the Fermi level the density of states, per eV and atom and averaged over about 0.1 eV, is highest (0.54) at +1.25 eV. Within 1.5 eV of the Fermi level it is lowest (0.28) at −1.30 eV.", "The rest of the states lies in shells that aren't named, such as most elements' outer s, or in no orbital, as between the atoms. At the Fermi level it is so large that the named shells are a poor description. Most metals' empty p shells aren't projected on, so their neighbours' counts and shares take in part of that weight."]}, "run_times": {"this_property": ["Our DFT code, r²SCAN single point with density of states, 2 runs (10 atoms, 300 k-points, 1,444-point k-mesh for the density of states): 14 to 18 s each on 16 vCPUs (AMD EPYC).", "Of these, the runs added for the analysis of the shells (methods run: r²SCAN) used 4.8 vCPU-minutes.", "Of these, the runs added for the analysis of the Fermi level (methods run: r²SCAN) used 3.7 vCPU-minutes.", "A calculation may also rest on runs that weren't added for it."]}}